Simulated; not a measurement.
{"material": "amorphous SiO₂/largely crystalline HfO₂ with an oxide layer of 50% V and 50% Y", "family": "dipole layers between amorphous silica and largely crystalline hafnia", "design": {"dopant": "V", "codopant": "Y", "share": 50}, "added_cations_1e14_per_cm2": {"V": 3.63, "Y": 3.63}, "method": "Learned potentials made this structure. NEP89 quenched the two films, and PET-MAD relaxed them, and then, with every mass set to 25 u, melted the middle of the stack at 5000 K, held it at 3200 K for 4.5 ps, cooled it to 1400 K in 9 ps and then to 100 K, and relaxed it. r²SCAN at 500 eV (PAW, Γ point, dipole correction) then relaxed it for up to 12 steps, towards 0.12 eV/Å. Atoms tagged 0 stayed where the potentials put them, and those tagged 2 moved as one body. The undoped stacks' and crystalline oxides' values were calculated beforehand in the DFT code, with the same PAW files. A threshold shift is the vacuum step of a blank, which is the same stack with a layer of HfO₂, less this stack's.", "check_against_measurements": "This method missed its check: for six elements, differences between mean shifts were 0.32 V off, where 0.25 was allowed and predicting no change gives 0.44. That supports a large change's direction, and not its size. The other quantities are unchecked. No measured shift was compared for V. Measured with Y alone, in other stacks: −0.14 V for 0.1 nm of its oxide, and −0.22 V for 0.7 nm (Zheng et al., IEEE Transactions on Electron Devices, 2022).", "limits": "There is no silicon channel, gate metal or fixed charge, and the layer was put at the interface by hand. The potentials have no explicit long-range electrostatics. PET-MAD's energies favour large dipoles more than r²SCAN's do, so it probably exaggerates differences between layers. The slab's free faces can set its gap. The melt's height is fixed by an assumed volume for each oxide, which the added thickness mostly repeats.", "note": "This is one small glass. Its step scatters from glass to glass by 0.6 to 1.2 V, depending on the layer, so only the mean of many is a prediction. A state's shares are as the DFT code divides it among the atoms, and another division would give other shares.", "zero_of_the_shifts": "The blank only adds HfO₂ to HfO₂, which should shift nothing, yet its vacuum step lies 0.26 ± 0.05 V from that of the stack with no layer, for an unknown cause. So the zero of these shifts is unsure by about that much, and those from the blank were mostly more negative than the measured ones. This layer's mean shift is negative from the blank and positive from the stack with no layer, so the calculation doesn't show which way it moves a threshold.", "threshold_shift_of_all_cells_V": {"mean": -0.261, "standard_error": 0.068, "cells": 127, "mean_from_the_stack_with_no_layer": 0.007}, "r2SCAN": {"vacuum_step_hafnia_less_silica_eV": -2.215, "slab_gap_eV": 2.249, "highest_filled_state_shares": {"O": 0.94, "Si": 0.02, "Hf": 0.02, "V": 0.0, "Y": 0.01}, "lowest_empty_state_shares": {"O": 0.26, "Si": 0.0, "Hf": 0.02, "V": 0.71, "Y": 0.01}, "threshold_shift_V": 0.438, "largest_force_left_eV_per_angstrom": 0.111, "dopants": {"V": {"effective_coordination_number": 3.9, "oxygen_bond_angstrom": 1.722, "share_of_its_oxygens_on_Si": 0.29, "share_of_its_oxygens_on_Hf": 0.65}, "Y": {"effective_coordination_number": 4.94, "oxygen_bond_angstrom": 2.263, "share_of_its_oxygens_on_Si": 0.27, "share_of_its_oxygens_on_Hf": 0.68}}, "Si_O_Si_bridges": 43, "oxygens_on_one_Si": 10, "O_O_bonds": 0}, "structure_from_the_learned_potentials": {"cell_angstrom": [10.5, 10.5, 30.0], "elements": "O O Si O Si Si Si O O O O Si O O O O O O O Si O Si O Si O Si Si O O Si O Si O O O O O Si O O Si O Si Si O O Si O O O O Si Si O O O Si O Si O O O O O O O O Si O Si Si O O O O O Hf O O Hf Hf Hf O O Hf O O O O O Hf O O Hf Hf Hf Hf O O O O O Hf O Hf O O O Hf O O O O O O O Hf Hf Hf Hf Hf O Hf Hf O O O O O O Hf O O Hf O O O Hf O O Hf O O O V V O Y V O O Y O O O O O O Y O O O O V Y O O O", "tags": "101011100100100101101010100100100100001110111010000001001110011101100010112121111111211222211212121111211221211222221111112121111111211112211111111111111111111111111111", "positions_angstrom": [[3.543, 1.2, 9.971], [4.858, 1.587, 7.652], [5.105, 7.034, 9.534], [4.294, 5.002, 6.73], [0.235, 7.234, 11.597], [3.904, 3.199, 12.508], [2.637, 0.878, 11.282], [9.667, 4.363, 6.135], [8.791, 8.791, 8.278], [7.193, 5.629, 13.109], [9.619, 6.216, 7.798], [8.195, 3.984, 6.756], [4.354, 6.369, 10.795], [8.882, 0.385, 5.183], [7.023, 5.058, 6.399], [9.876, 2.777, 10.287], [2.601, 3.229, 5.919], [1.154, 0.801, 10.677], [7.04, 1.824, 12.797], [2.325, 1.642, 6.02], [5.973, 0.213, 11.003], [7.65, 1.052, 6.029], [9.669, 1.054, 12.296], [9.894, 7.629, 8.534], [3.601, 6.539, 13.385], [5.708, 5.776, 6.987], [1.197, 8.036, 6.259], [7.769, 9.128, 12.17], [0.794, 8.129, 7.856], [0.125, 5.529, 6.704], [6.065, 8.2, 10.153], [8.999, 10.402, 8.284], [2.305, 1.253, 7.623], [3.114, 4.474, 11.966], [0.942, 1.291, 5.277], [7.701, 0.554, 7.581], [5.988, 5.991, 8.575], [3.509, 1.893, 8.529], [5.093, 2.788, 11.484], [5.2, 8.789, 12.577], [3.18, 6.078, 11.865], [0.524, 9.231, 5.406], [6.342, 9.163, 11.474], [4.047, 9.672, 13.272], [7.378, 2.626, 20.289], [8.339, 3.732, 8.352], [10.136, 1.247, 10.726], [3.242, 3.494, 8.539], [4.696, 9.592, 7.095], [5.389, 7.23, 6.326], [7.774, 2.646, 5.976], [4.857, 0.524, 6.394], [4.173, 8.086, 7.003], [8.238, 4.707, 10.876], [3.883, 7.493, 8.497], [3.593, 0.827, 5.41], [8.424, 3.444, 9.913], [2.461, 2.542, 15.762], [8.537, 5.155, 12.425], [1.544, 5.079, 7.364], [6.196, 0.616, 5.496], [9.808, 6.138, 12.39], [1.756, 6.656, 11.43], [10.111, 7.398, 10.104], [0.556, 6.672, 5.638], [9.226, 0.302, 9.814], [0.259, 8.585, 12.428], [10.387, 0.167, 5.763], [2.803, 8.039, 6.142], [2.924, 4.26, 7.134], [6.301, 1.744, 11.321], [10.269, 0.291, 7.374], [2.99, 0.963, 20.236], [8.45, 1.08, 22.043], [6.09, 4.46, 22.993], [6.34, 1.983, 16.193], [1.815, 6.206, 23.97], [5.022, 6.244, 21.445], [0.342, 0.682, 20.446], [1.425, 2.514, 20.334], [2.584, 4.237, 17.096], [1.393, 6.191, 20.209], [10.297, 1.997, 16.708], [8.479, 7.909, 22.063], [9.5, 0.957, 23.748], [5.081, 2.635, 21.444], [2.584, 9.682, 22.108], [6.088, 0.959, 23.0], [8.286, 2.707, 24.094], [3.145, 7.958, 23.931], [6.978, 6.212, 22.375], [1.077, 6.909, 14.861], [4.553, 3.434, 13.996], [1.815, 9.703, 23.973], [4.05, 7.998, 22.1], [6.979, 2.708, 22.375], [4.405, 1.943, 15.468], [8.284, 6.202, 24.09], [1.177, 4.387, 20.866], [5.395, 7.847, 17.834], [6.962, 5.851, 16.219], [8.808, 8.037, 18.009], [9.502, 4.458, 23.735], [2.455, 5.791, 18.537], [5.254, 3.027, 19.273], [3.141, 0.956, 23.921], [0.064, 2.7, 23.031], [3.82, 4.237, 20.061], [6.978, 9.71, 22.378], [8.432, 4.45, 21.928], [2.587, 6.246, 22.07], [8.284, 9.704, 24.1], [0.063, 6.205, 23.034], [0.062, 9.703, 23.043], [6.088, 7.959, 23.002], [0.775, 4.453, 24.807], [4.073, 4.446, 22.085], [4.045, 0.905, 22.08], [7.286, 7.696, 16.538], [8.296, 4.551, 19.734], [1.538, 0.844, 16.636], [0.449, 8.172, 20.315], [9.5, 7.958, 23.743], [8.933, 7.827, 19.984], [3.143, 4.459, 23.919], [6.305, 4.648, 19.066], [7.458, 6.418, 20.354], [3.153, 7.971, 20.153], [5.749, 1.087, 18.665], [2.703, 7.886, 16.576], [4.465, 8.955, 16.382], [5.071, 9.702, 21.506], [0.775, 0.958, 24.817], [8.857, 1.049, 20.025], [1.655, 2.734, 18.349], [3.614, 0.343, 16.59], [9.902, 2.921, 19.592], [1.814, 2.705, 23.968], [0.774, 7.952, 24.815], [7.955, 9.711, 20.403], [1.842, 9.69, 20.035], [5.645, 7.86, 15.199], [4.356, 3.306, 17.446], [2.65, 2.667, 22.131], [2.683, 7.04, 14.979], [8.648, 2.092, 13.336], [8.772, 1.251, 14.699], [9.318, 9.486, 13.621], [6.806, 0.828, 17.368], [0.625, 10.074, 15.474], [3.316, 8.836, 14.473], [5.645, 5.699, 14.542], [7.292, 2.329, 10.208], [8.862, 8.232, 15.372], [9.893, 5.938, 19.66], [8.373, 0.856, 18.066], [8.658, 4.024, 17.779], [6.47, 9.827, 16.633], [4.666, 6.332, 19.14], [4.581, 0.501, 14.063], [1.324, 9.915, 18.108], [2.781, 2.033, 12.408], [3.032, 10.024, 12.045], [10.216, 3.351, 17.676], [0.21, 8.303, 16.614], [9.057, 3.784, 13.286], [3.393, 5.554, 15.733], [0.567, 4.595, 16.877]]}, "structure_after_r2SCAN": {"cell_angstrom": [10.5, 10.5, 30.0], "elements": "O O Si O Si Si Si O O O O Si O O O O O O O Si O Si O Si O Si Si O O Si O Si O O O O O Si O O Si O Si Si O O Si O O O O Si Si O O O Si O Si O O O O O O O O Si O Si Si O O O O O Hf O O Hf Hf Hf O O Hf O O O O O Hf O O Hf Hf Hf Hf O O O O O Hf O Hf O O O Hf O O O O O O O Hf Hf Hf Hf Hf O Hf Hf O O O O O O Hf O O Hf O O O Hf O O Hf O O O V V O Y V O O Y O O O O O O Y O O O O V Y O O O", "tags": "101011100100100101101010100100100100001110111010000001001110011101100010112121111111211222211212121111211221211222221111112121111111211112211111111111111111111111111111", "positions_angstrom": [[3.519, 1.176, 9.959], [4.858, 1.587, 7.652], [5.089, 7.01, 9.519], [4.294, 5.002, 6.73], [0.2, 7.193, 11.578], [3.853, 3.132, 12.44], [2.604, 0.815, 11.243], [9.667, 4.363, 6.135], [8.791, 8.791, 8.278], [7.131, 5.633, 13.046], [9.619, 6.216, 7.798], [8.195, 3.984, 6.756], [4.319, 6.322, 10.758], [8.882, 0.385, 5.183], [7.023, 5.058, 6.399], [9.868, 2.784, 10.286], [2.601, 3.229, 5.919], [1.115, 0.78, 10.664], [6.981, 1.801, 12.777], [2.325, 1.642, 6.02], [5.956, 0.19, 10.962], [7.65, 1.052, 6.029], [9.617, 1.062, 12.286], [9.894, 7.629, 8.534], [3.543, 6.447, 13.312], [5.708, 5.776, 6.987], [1.197, 8.036, 6.259], [7.744, 9.096, 12.113], [0.794, 8.129, 7.856], [0.125, 5.529, 6.704], [6.045, 8.178, 10.118], [8.999, 10.402, 8.284], [2.305, 1.253, 7.623], [3.057, 4.394, 11.881], [0.942, 1.291, 5.277], [7.701, 0.554, 7.581], [5.988, 5.991, 8.575], [3.509, 1.893, 8.529], [5.053, 2.754, 11.42], [5.179, 8.732, 12.516], [3.125, 6.0, 11.788], [0.524, 9.231, 5.406], [6.319, 9.137, 11.423], [3.997, 9.576, 13.192], [7.268, 2.434, 20.137], [8.339, 3.732, 8.352], [10.108, 1.252, 10.721], [3.242, 3.494, 8.539], [4.696, 9.592, 7.095], [5.389, 7.23, 6.326], [7.774, 2.646, 5.976], [4.857, 0.524, 6.394], [4.173, 8.086, 7.003], [8.212, 4.714, 10.849], [3.883, 7.493, 8.497], [3.593, 0.827, 5.41], [8.416, 3.445, 9.904], [2.354, 2.42, 15.603], [8.49, 5.141, 12.4], [1.544, 5.079, 7.364], [6.196, 0.616, 5.496], [9.765, 6.119, 12.389], [1.699, 6.574, 11.372], [10.075, 7.388, 10.101], [0.556, 6.672, 5.638], [9.201, 0.306, 9.815], [0.264, 8.541, 12.412], [10.387, 0.167, 5.763], [2.803, 8.039, 6.142], [2.924, 4.26, 7.134], [6.277, 1.721, 11.283], [10.269, 0.291, 7.374], [2.884, 0.778, 20.074], [8.327, 0.893, 21.888], [5.97, 4.268, 22.831], [6.257, 1.889, 16.099], [1.695, 6.014, 23.808], [4.903, 6.048, 21.281], [0.23, 0.5, 20.304], [1.322, 2.342, 20.171], [2.442, 4.084, 16.93], [1.272, 6.009, 20.058], [10.198, 1.843, 16.552], [8.358, 7.718, 21.908], [9.38, 0.766, 23.585], [4.965, 2.448, 21.296], [2.469, 9.494, 21.95], [5.968, 0.768, 22.838], [8.166, 2.516, 23.932], [3.025, 7.766, 23.769], [6.858, 6.02, 22.212], [1.011, 6.785, 14.759], [4.498, 3.363, 13.928], [1.695, 9.512, 23.811], [3.931, 7.806, 21.942], [6.858, 2.517, 22.213], [4.312, 1.838, 15.374], [8.164, 6.01, 23.928], [1.068, 4.209, 20.722], [5.296, 7.717, 17.717], [6.912, 5.721, 16.115], [8.718, 7.891, 17.874], [9.382, 4.266, 23.572], [2.34, 5.612, 18.399], [5.121, 2.841, 19.12], [3.021, 0.764, 23.758], [-0.056, 2.508, 22.869], [3.673, 4.025, 19.91], [6.858, 9.518, 22.216], [8.309, 4.265, 21.766], [2.468, 6.064, 21.915], [8.164, 9.512, 23.938], [-0.057, 6.014, 22.872], [-0.058, 9.512, 22.881], [5.968, 7.768, 22.839], [0.655, 4.261, 24.645], [3.948, 4.257, 21.923], [3.929, 0.715, 21.923], [7.216, 7.573, 16.393], [8.171, 4.367, 19.576], [1.458, 0.717, 16.509], [0.332, 7.997, 20.161], [9.38, 7.766, 23.581], [8.819, 7.64, 19.831], [3.023, 4.268, 23.757], [6.168, 4.458, 18.943], [7.337, 6.244, 20.192], [3.038, 7.785, 19.994], [5.645, 0.912, 18.519], [2.624, 7.777, 16.484], [4.388, 8.845, 16.265], [4.954, 9.511, 21.35], [0.655, 0.766, 24.654], [8.749, 0.866, 19.883], [1.542, 2.538, 18.182], [3.518, 0.239, 16.48], [9.794, 2.746, 19.458], [1.694, 2.513, 23.806], [0.654, 7.76, 24.653], [7.831, 9.532, 20.261], [1.728, 9.508, 19.881], [5.547, 7.716, 15.107], [4.221, 3.16, 17.308], [2.53, 2.47, 21.976], [2.617, 6.924, 14.887], [8.58, 2.07, 13.335], [8.66, 1.207, 14.687], [9.285, 9.444, 13.551], [6.721, 0.693, 17.226], [0.542, 9.964, 15.341], [3.241, 8.73, 14.376], [5.579, 5.568, 14.452], [7.293, 2.324, 10.21], [8.792, 8.141, 15.251], [9.772, 5.751, 19.512], [8.291, 0.7, 17.923], [8.507, 3.787, 17.639], [6.392, 9.699, 16.484], [4.545, 6.17, 18.964], [4.537, 0.39, 13.997], [1.208, 9.77, 17.964], [2.753, 1.946, 12.397], [2.989, 9.938, 11.966], [10.091, 3.168, 17.545], [0.127, 8.181, 16.483], [8.966, 3.769, 13.276], [3.298, 5.429, 15.648], [0.426, 4.443, 16.776]]}, "run_times": ["melt and quench of 2 cells with the learned potential PET-MAD, 64 runs (168 atoms): 2,280 to 5,525 s each on 4 vCPUs (AMD EPYC, Intel Xeon).", "r²SCAN relaxation, 128 runs (168 atoms): 89 to 735 s each on 16 vCPUs (AMD EPYC, Intel Xeon).", "HSE06 single point, 4 runs (168 atoms): 454 to 712 s each on 16 vCPUs (AMD EPYC)."]}